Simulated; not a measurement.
{"formula": "MnVF5·2H2O", "space_group": "Imma", "property": "relaxed structure and formation energy", "method": {"name": "r²SCAN+U (U = 1.7 eV on Mn and 1 eV on V)", "program": "dft", "known_error": "On oxides and halides with a U in our tests, it missed measured formation enthalpies by 0.03 eV per atom and volumes by 1% on average. Its competing phases and elements may have used any of our builds. Put on one zero, their energies agreed within 0.13 meV per atom in nine of ten, but about one magnetic run in fifty ended in another state."}, "notes": ["A learned potential took the relaxation's first steps, and DFT finished it. No distortion of lower symmetry was looked for, except any that an order of spins or orbitals brings, so the crystal may be unstable against one.", "The hull is built from a list of measured and predicted phases of these elements, in the same method. Most of those were relaxed by a learned potential and then loosely by DFT, which in a few left the potential's cell as it was.", "The energies of the metals with a U, and of O₂, F₂ and Cl₂, each have a shift that is fitted to measured formation enthalpies.", "In our tests on fluorides of Cr and Co, the method favoured the metal's higher valence by about 0.2 eV per metal atom, which bears on the energy above the hull.", "The formation energy leaves out zero-point energy, which matters with so much hydrogen.", "A label such as F1 counts that element's sites, in the structure's order.", "Our list of phases has no other structure of this formula, so none was compared.", "In our tests on five chlorides and bromides, the gap in r²SCAN with a U was up to 1.5 eV too narrow. We have tested no fluoride, whose gap may be several eV too narrow.", "r²SCAN+U can choose the wrong magnetic order, or give one to a crystal that really has none."], "caution": "Some of these results are doubtful; see the notes after them.", "values": {"formation_energy_eV_per_atom": -2.184, "energy_above_hull_meV_per_atom": 0, "band_gap_eV": 1.81, "gap_is_direct": false, "least_direct_gap_eV": 1.83, "density_g_per_cm3": 2.86, "volume_Å3_per_atom": 10.58, "magnetic_order": "antiferromagnetic", "kind_of_order_is_decided_in_this_method": false, "net_moment_μB_per_formula_unit": 0.0, "dimensions_of_bonding": 3, "is_polar": false, "nearest_neighbours_Å": {"O–H": 0.97, "H–F": 1.84, "V–F": 1.92, "Mn–F": 2.14}, "neighbours": {"Mn": "4 F at 2.14 Å and 2 O at 2.15 Å [MnF₄O₂ octahedron, angles 82 to 98°]", "V": "6 F (4 at 1.92 and 2 at 1.99 Å) [VF₆ octahedron]", "O": "2 H at 0.97 Å (106° apart) and 1 Mn at 2.15 Å", "H": "1 O at 0.97 Å, facing 1 F at 1.84 Å (O–H···F 176°)", "F1": "2 V at 1.99 Å (150° apart)", "F2": "1 H at 1.84 Å (bonded to another atom), 1 V at 1.92 Å and 1 Mn at 2.14 Å (V–F–Mn 133°)"}, "shortest_distances_of_other_pairs_Å": {"Mn–V": 3.72, "V–V": 3.83}, "lowest_mixture_of_other_formulas": [{"formula": "VF3·2H2O", "space_group": "P2_1/c", "share_of_atoms": 0.769, "formation_energy_eV_per_atom": -1.953}, {"formula": "MnF2", "space_group": "P4_2/mnm", "share_of_atoms": 0.231, "formation_energy_eV_per_atom": -2.953, "structure_is_from": "the Materials Project"}], "energy_above_that_mixture_meV_per_atom": 0}, "structure": {"cell": {"a": 7.666, "b": 10.916, "c": 6.574}, "sites": [["Mn", "4a", 0, 0, 0], ["V", "4c", 0.25, 0.25, 0.25], ["O", "8h", 0, 0.0695, 0.6946], ["H", "16j", 0.1011, 0.0917, 0.6135], ["F", "4e", 0, 0.25, 0.3292], ["F", "16j", 0.2103, 0.1248, 0.0497]], "relaxed_in": "r²SCAN+U (U = 1.7 eV on Mn and 1 eV on V)", "before_relaxation": {"source": "a calculated one from the Materials Project", "space_group": "Imma", "cell": {"a": 7.782, "b": 11.125, "c": 6.637}, "sites": [["Mn", "4a", 0, 0, 0], ["V", "4c", 0.25, 0.25, 0.25], ["O", "8h", 0, 0.0706, 0.697], ["H", "16j", 0.1012, 0.092, 0.6161], ["F", "4e", 0, 0.25, 0.3215], ["F", "16j", 0.2127, 0.1246, 0.0472]]}}, "notes_on_the_results": {"notes": ["Through its 2 O and 4 F, Mn shares corners with 4 V. Through its 6 F, V shares corners with 4 Mn and 2 V (V–F–V 150°).", "The formation energy is relative to Mn's fitted energy, V's fitted energy, O₂'s fitted energy, H₂ molecules and F₂'s fitted energy.", "The relaxed crystal is itself among the listed phases, one from the Materials Project, and the Materials Project or the COD lists a sample in its space group.", "The magnetic order is undecided, since the lowest states are too close to rank with confidence.", "The gap depends on the order: in r²SCAN+U and on the same k-points, another state, with a net moment of 5.0 μB per formula unit, has a gap that is 0.05 eV narrower.", "Occupations of the d shells' natural orbitals, out of 1 for each spin, with U = 1.7 eV on Mn and 1 eV on V: Mn, majority 1.00 × 3, 0.99 × 2 and minority 0.08, 0.06, 0.03, 0.02, 0.01; V, majority 0.99 × 2, 0.23, 0.17, 0.12 and minority 0.19, 0.16, 0.09, 0.07 × 2.", "The electrons with a U may settle in several states, and this is the lowest that a search found in this cell.", "The band gap is indirect, from the zone-boundary point k = (0, 0.5, 0.5) to the zone-boundary point k = (0.5, 0.5, 0). The least direct gap lies at Γ. Here k is in the reciprocal axes of the conventional cell."]}, "run_times": {"relaxation_and_ground_state": ["The learned potential PET-OMat, first guess at the structure, which DFT may not use (26 atoms): 7 s on 4 vCPUs (Intel Xeon).", "r²SCAN+U single point, 6 runs (26 atoms, spin-polarised): from 14 s to 24 s (both of those: 45 k-points, light settings) on 4 vCPUs (AMD EPYC), summing to 1.9 min.", "r²SCAN+U single point, 17 runs (spin-polarised): from 9 s (26 atoms, 4×4×4 k-mesh, light settings) to 34 s (26 atoms, 144 k-points) on 16 vCPUs (AMD EPYC), summing to 5.2 min.", "r²SCAN+U search for the lowest filling of the orbitals, 2 runs (26 atoms, 16 k-points, spin-polarised, light settings): 31 s to 5.7 min each on 4 vCPUs (AMD EPYC).", "r²SCAN+U relaxation (26 atoms, 32 k-points, spin-polarised, 7 steps): 16 s on 16 vCPUs (AMD EPYC).", "r²SCAN+U single point with band energies, 2 runs (26 atoms, 144 k-points, spin-polarised): 39 s (bands at 69 k-points) and 49 s (bands at 133 k-points) on 16 vCPUs (AMD EPYC).", "Together these used 2.4 vCPU-hours."]}}